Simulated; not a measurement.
{"material": "Cmcm CrB(111) on P6₃/mmc Sm(0001)", "family": "joints between two conductors", "design": {"substrate": "Sm", "film": "CrB", "fit": 1}, "method": "One abrupt interface between two stoichiometric slabs in vacuum, at 0 K, with the film strained to the substrate. Indices are on the axes of each space group's standard setting. Each crystal was relaxed beforehand in r²SCAN+rVV10 in VASP. The learned potential PET-MAD ranked its faces and endings, and with D3 chose the arrangement, and but for magnetic metals and some other magnets set the film's thinning and inner displacements and each slab's far face, which DFT holds as they are. r²SCAN+rVV10 in our DFT code (PAW, 480 eV, dipole correction) relaxed up to 6 Å on each side of the interface, and the same atoms of each slab alone, for up to three pairs of endings. The values are those of the pair with the highest work of separation less the cost of its two cuts, which is the potential's less what the bare slabs gain in DFT.", "check_against_measurements": {"summary": "The works were compared with published values for 30 pairs. The 6 pairs of solid elements, whose values rest on estimated surface energies, were 0.27 J/m² off (root mean square), but the 24 of a metal on a carbide, nitride or boride, mostly measured as liquid drops and then raised by 28% (the median by which the solid metals' calculated surface energies exceed their liquids' measured surface tensions), were 1.3 J/m² too high on average, and their differences hardly beat predicting none (1.15 against 1.26 J/m²). The work functions of 41 faces, nearly all of elements, were 0.31 eV off, and 0.11 eV too low on average. Works between other compounds, and the distance, are unchecked. About a fifth of the library was added after this comparison: most of its magnets, ordered alloys and semimetals, every crystal of over 24 atoms, and those with Pr, Nd or a noble gas.", "properties": {"work of separation": {"bar": "missed, with an error in a change of 1.18 J/m², against a bar of 0.45 and 1.44 for predicting no change", "least_change_taken_as_resolved": "1.45 J/m²"}, "contact potential": {"bar": "missed, with an error in a change of 0.41 eV, against a bar of 0.30 and 0.82 for predicting no change", "least_change_taken_as_resolved": "0.45 eV"}}}, "known_limit": "Where our DFT code holds a lanthanide's 4f shell in the core, it uses pslibrary's PAW files with an added f projector. That projector was set by agreement with VASP, so a repeat in VASP isn't wholly independent.", "warnings": ["The 4f electrons of Sm are held in the core, as for a trivalent atom, by pslibrary's PAW files with an added f projector that was set by agreement with VASP.", "Nothing tests how far the two crystals would react in time, or whether this interface could be grown. Other faces, endings or oxygen contents can give very different values."], "substrate": {"formula": "Sm", "space_group": "P6_3/mmc", "lattice_lengths_A": [3.631, 3.631, 11.685], "face": "(0001)", "cells_in_the_ending": 1, "outer_planes_before_relaxing": "Sm, Sm at 2.9 Å", "bare_work_function_eV": 3.36}, "film": {"formula": "CrB", "space_group": "Cmcm", "lattice_lengths_A": [2.905, 7.79, 2.899], "face": "(111)", "cells_in_the_ending": 1, "outer_planes_before_relaxing": "CrB, CrB at 0.7 Å, CrB at 2.1 Å, CrB at 2.6 Å", "on_the_relaxed_bare_face": "each element's outermost atom lies at a depth of 0.0 Å for B and 0.3 Å for Cr", "note": "The lattice lengths are the unstrained crystal's, and the bare levels the strained film's.", "bare_work_function_eV": 5.11}, "fit": "5 cells of CrB(111) on 7 of Sm(0001), with [3-1-2] along [1-100], in 79.9 Å² and 148 atoms; the film is strained by +0.4% and −3.7% in the plane and +0.8% along its normal", "values": {"work_of_separation_J_per_m2": 3.55, "shortest_distance_across_A": 2.46, "contact_potential_eV": 1.76}, "standard_errors": {}, "definitions": {"work_of_separation_J_per_m2": "The energy to part the interface into two relaxed slabs, with the film still strained.", "shortest_distance_across_A": "The shortest distance between an atom of the substrate and one of the film.", "contact_potential_eV": "The film's work function less the substrate's, on the bare faces that join."}, "search": ["the learned potential PET-MAD, with D3's dispersion, relaxed 32 placings, and has a work of separation of 3.87 J/m² for this one", "Sm ends, before relaxing and in one cell of its face, in Sm, Sm at 2.9 Å", "CrB ends, before relaxing and in one cell of its face, in CrB, CrB at 0.7 Å, CrB at 2.1 Å, CrB at 2.6 Å", "the potential has no spin, and was given Y in place of Sm"], "other_endings": [], "bonding": "shortest distance across 2.46 Å (B–Sm, the film's atom first); contacts within 1.17 times their covalent radii and 0.7 Å of both atoms' shortest: B–Sm 17.5 per nm² at 2.46–3.22 Å, Cr–Sm 17.5 per nm² at 2.76–3.32 Å", "structure": {"cell_A": [[0.0, 6.29, 0.0], [-12.71, -3.145, 0.0], [0.0, 0.0, 34.56]], "symbols": "Sm Sm Sm Sm Sm Sm Sm Sm Sm Sm Sm Sm Sm Sm Sm Sm Sm Sm Sm Sm Sm Sm Sm Sm Sm Sm Sm Sm B Cr Cr B B Cr Cr B B Cr Cr B B Cr Cr B B Cr Cr B B Cr Cr B B Cr Cr B B Cr Cr B B Cr Cr B B Cr Cr B B Cr Cr B B Cr Cr B B Cr Cr B B Cr Cr B B Cr Cr B B Cr Cr B B Cr Cr B B Cr Cr B B Cr Cr B B Cr Cr B B Cr Cr B B Cr Cr B B Cr Cr B B Cr Cr B B Cr Cr B B Cr Cr B B Cr Cr B B Cr Cr B B Cr Cr B B Cr Cr B", "substrate_atoms": 28, "positions_from_the_learned_potential_A": [[-10.89, 2.09, 6.55], [-10.89, 0.0, 9.33], [-9.09, 1.02, 12.19], [-10.96, -0.22, 15.02], [-7.26, 2.09, 6.55], [-7.26, 0.0, 9.33], [-5.45, 1.13, 12.34], [-7.43, 0.21, 15.29], [-9.08, -1.06, 6.55], [-9.07, 3.15, 9.33], [-7.23, 4.24, 12.26], [-9.07, 3.21, 14.97], [-3.63, 2.09, 6.55], [-3.63, 0.0, 9.33], [-1.79, 1.06, 12.29], [-3.7, 0.03, 15.47], [-5.45, -1.06, 6.55], [-5.44, 3.15, 9.33], [-3.62, 4.24, 12.31], [-5.53, 3.33, 15.44], [-12.71, -1.06, 6.55], [-12.7, 3.15, 9.33], [-10.91, -2.13, 12.13], [-12.39, 2.88, 15.26], [-1.81, 5.23, 6.55], [-1.81, 3.15, 9.33], [-0.01, 4.18, 12.2], [-1.67, 3.02, 15.38], [-11.11, -0.54, 28.01], [-9.43, 0.67, 27.7], [-12.0, 1.38, 27.39], [-10.21, 2.57, 27.52], [-10.3, 1.41, 26.03], [-11.09, -0.55, 25.84], [-11.12, 3.28, 25.48], [-11.91, 1.33, 25.3], [-11.97, 0.12, 24.04], [-10.23, 1.33, 23.89], [-0.08, 5.15, 23.48], [-11.05, 3.22, 23.32], [-11.11, 1.99, 22.06], [-11.91, 0.06, 21.9], [-9.39, 0.73, 21.48], [-0.01, 5.09, 21.32], [-0.07, 3.87, 20.06], [-11.04, 1.93, 19.89], [-11.06, -0.53, 19.52], [-9.32, 0.66, 19.31], [-11.97, 2.63, 17.92], [-12.7, 0.68, 17.92], [-10.18, 1.4, 17.57], [-11.04, -0.57, 17.44], [-8.56, 2.6, 28.01], [-6.88, 3.81, 27.7], [-9.46, -1.77, 27.39], [-7.67, -0.58, 27.52], [-7.76, -1.73, 26.03], [-8.55, 2.59, 25.84], [-8.58, 0.13, 25.48], [-9.36, -1.81, 25.3], [-9.43, 3.26, 24.04], [-7.69, -1.82, 23.89], [-10.25, -1.14, 23.48], [-8.5, 0.07, 23.32], [-8.57, -1.15, 22.06], [-9.37, 3.2, 21.9], [-6.85, 3.88, 21.49], [-10.18, -1.2, 21.32], [-10.24, -2.42, 20.04], [-8.51, -1.21, 19.9], [-8.52, 2.61, 19.49], [-6.78, 3.8, 19.35], [-9.37, -0.51, 17.82], [-10.15, -2.48, 17.9], [-7.62, -1.77, 17.62], [-8.43, 2.56, 17.32], [-6.02, -0.54, 28.01], [-4.34, 0.67, 27.7], [-6.91, 1.38, 27.39], [-5.13, 2.57, 27.52], [-5.22, 1.41, 26.03], [-6.01, -0.55, 25.84], [-6.03, 3.28, 25.48], [-6.82, 1.33, 25.3], [-6.89, 0.12, 24.04], [-5.14, 1.33, 23.89], [-7.7, 2.0, 23.48], [-5.96, 3.22, 23.32], [-6.03, 1.99, 22.06], [-6.83, 0.06, 21.9], [-4.31, 0.74, 21.5], [-7.65, 1.95, 21.33], [-7.72, 0.72, 20.08], [-5.96, 1.94, 19.93], [-5.98, -0.54, 19.51], [-4.23, 0.66, 19.37], [-6.81, 2.63, 17.92], [-7.57, 0.65, 18.04], [-5.14, 1.37, 17.68], [-5.89, -0.6, 17.24], [-3.48, 2.6, 28.01], [-1.8, 3.81, 27.7], [-4.37, 4.52, 27.39], [-2.59, -0.58, 27.52], [-2.67, 4.56, 26.03], [-3.46, 2.59, 25.84], [-3.49, 0.13, 25.48], [-4.28, 4.48, 25.3], [-4.35, 3.26, 24.04], [-2.6, 4.47, 23.89], [-5.16, -1.14, 23.48], [-3.42, 0.07, 23.32], [-3.49, 5.14, 22.06], [-4.29, 3.2, 21.9], [-1.76, 3.88, 21.49], [-5.11, -1.19, 21.34], [-5.17, 3.87, 20.11], [-3.41, 5.08, 19.93], [-3.44, 2.6, 19.51], [-1.69, 3.8, 19.34], [-4.31, -0.51, 18.0], [-5.04, 3.82, 18.08], [-2.63, 4.52, 17.68], [-3.45, 2.56, 17.26], [-0.94, 5.74, 28.01], [-11.97, -2.48, 27.7], [-1.83, 1.38, 27.39], [-0.04, 2.57, 27.52], [-0.13, 1.41, 26.03], [-0.92, 5.74, 25.84], [-0.95, 3.28, 25.48], [-1.74, 1.33, 25.3], [-1.81, 0.12, 24.04], [-0.06, 1.33, 23.89], [-2.62, 2.0, 23.48], [-0.88, 3.22, 23.32], [-0.95, 1.99, 22.06], [-1.75, 0.06, 21.9], [-11.93, -2.41, 21.48], [-2.56, 1.95, 21.33], [-2.62, 0.73, 20.09], [-0.87, 1.94, 19.91], [-0.89, 5.75, 19.52], [-11.85, -2.49, 19.32], [-1.81, 2.64, 17.96], [-2.52, 0.69, 18.02], [-0.06, 1.4, 17.65], [-0.94, 5.73, 17.37]], "relaxed_positions_A": [[-10.89, 2.09, 6.55], [-10.89, 0.0, 9.33], [-9.08, 1.0, 12.18], [-10.93, -0.23, 15.04], [-7.26, 2.09, 6.55], [-7.26, 0.0, 9.33], [-5.44, 1.09, 12.34], [-7.47, 0.2, 15.3], [-9.08, -1.06, 6.55], [-9.07, 3.15, 9.33], [-7.2, 4.24, 12.23], [-9.09, 3.18, 14.94], [-3.63, 2.09, 6.55], [-3.63, 0.0, 9.33], [-1.81, 1.05, 12.22], [-3.66, 0.02, 15.47], [-5.45, -1.06, 6.55], [-5.44, 3.15, 9.33], [-3.61, 4.21, 12.28], [-5.51, 3.32, 15.43], [-12.71, -1.06, 6.55], [-12.7, 3.15, 9.33], [-10.94, -2.11, 12.16], [-12.45, 2.84, 15.24], [-1.81, 5.23, 6.55], [-1.81, 3.15, 9.33], [-0.01, 4.2, 12.19], [-1.65, 2.98, 15.35], [-11.1, -0.54, 28.08], [-9.42, 0.67, 27.76], [-11.99, 1.38, 27.46], [-10.2, 2.57, 27.58], [-10.29, 1.42, 26.1], [-11.08, -0.55, 25.9], [-11.11, 3.28, 25.55], [-11.9, 1.34, 25.37], [-11.97, 0.12, 24.11], [-10.22, 1.33, 23.95], [-0.07, 5.15, 23.54], [-11.04, 3.22, 23.38], [-11.11, 2.0, 22.12], [-11.9, 0.06, 21.96], [-9.39, 0.73, 21.52], [-0.0, 5.08, 21.38], [-0.06, 3.87, 20.1], [-11.03, 1.94, 19.93], [-11.04, -0.52, 19.58], [-9.31, 0.66, 19.36], [-11.97, 2.64, 17.93], [-12.71, 0.69, 17.97], [-10.21, 1.4, 17.64], [-11.07, -0.55, 17.48], [-8.55, 2.6, 28.08], [-6.87, 3.81, 27.76], [-9.45, -1.76, 27.46], [-7.66, -0.58, 27.58], [-7.75, -1.73, 26.1], [-8.54, 2.59, 25.9], [-8.57, 0.14, 25.55], [-9.36, -1.81, 25.37], [-9.42, 3.27, 24.11], [-7.68, -1.81, 23.95], [-10.24, -1.14, 23.54], [-8.49, 0.07, 23.38], [-8.56, -1.15, 22.12], [-9.36, 3.21, 21.96], [-6.85, 3.87, 21.53], [-10.17, -1.21, 21.38], [-10.23, -2.42, 20.08], [-8.5, -1.21, 19.94], [-8.51, 2.62, 19.55], [-6.78, 3.81, 19.39], [-9.38, -0.5, 17.8], [-10.17, -2.45, 17.95], [-7.65, -1.76, 17.67], [-8.46, 2.58, 17.37], [-6.01, -0.54, 28.08], [-4.33, 0.67, 27.76], [-6.91, 1.38, 27.46], [-5.12, 2.57, 27.58], [-5.21, 1.42, 26.1], [-6.0, -0.55, 25.9], [-6.02, 3.28, 25.55], [-6.81, 1.34, 25.37], [-6.88, 0.12, 24.11], [-5.14, 1.33, 23.95], [-7.7, 2.01, 23.54], [-5.95, 3.22, 23.38], [-6.02, 2.0, 22.12], [-6.82, 0.06, 21.96], [-4.3, 0.73, 21.53], [-7.64, 1.94, 21.38], [-7.71, 0.72, 20.12], [-5.95, 1.94, 19.96], [-5.97, -0.53, 19.56], [-4.23, 0.66, 19.4], [-6.83, 2.65, 17.92], [-7.59, 0.68, 18.07], [-5.15, 1.37, 17.73], [-5.91, -0.59, 17.3], [-3.47, 2.6, 28.08], [-1.79, 3.81, 27.76], [-4.36, 4.53, 27.46], [-2.58, -0.58, 27.58], [-2.67, 4.56, 26.1], [-3.46, 2.59, 25.9], [-3.48, 0.14, 25.55], [-4.27, 4.48, 25.37], [-4.34, 3.27, 24.11], [-2.59, 4.48, 23.95], [-5.15, -1.14, 23.54], [-3.41, 0.07, 23.38], [-3.48, 5.14, 22.12], [-4.28, 3.21, 21.96], [-1.75, 3.87, 21.52], [-5.1, -1.2, 21.39], [-5.16, 3.87, 20.14], [-3.4, 5.09, 19.97], [-3.43, 2.61, 19.56], [-1.68, 3.8, 19.37], [-4.31, -0.51, 18.01], [-5.06, 3.83, 18.11], [-2.62, 4.52, 17.71], [-3.45, 2.56, 17.31], [-0.93, 5.75, 28.08], [-11.96, -2.48, 27.76], [-1.82, 1.38, 27.46], [-0.03, 2.57, 27.58], [-0.12, 1.42, 26.1], [-0.91, 5.74, 25.9], [-0.94, 3.28, 25.55], [-1.73, 1.34, 25.37], [-1.8, 0.12, 24.11], [-0.05, 1.33, 23.95], [-2.61, 2.01, 23.54], [-0.87, 3.22, 23.38], [-0.94, 2.0, 22.12], [-1.74, 0.06, 21.96], [-11.92, -2.42, 21.52], [-2.55, 1.94, 21.38], [-2.61, 0.72, 20.13], [-0.86, 1.94, 19.95], [-0.88, 5.76, 19.58], [-11.84, -2.49, 19.37], [-1.8, 2.64, 17.98], [-2.53, 0.7, 18.05], [-0.07, 1.4, 17.71], [-0.94, 5.73, 17.43]], "largest_force_eV_per_A": 0.023}, "run_times": ["structure search with the learned potential PET-MAD and D3 (148 atoms): 185 s on 16 vCPUs (AMD EPYC).", "r²SCAN+rVV10 relaxation of a slab in our DFT code, 2 runs (120 to 148 atoms): 302 to 523 s each on 16 vCPUs (AMD EPYC).", "r²SCAN+rVV10 single point of a slab in our DFT code, 2 runs (120 to 148 atoms): 115 to 584 s each on 16 vCPUs (Intel Xeon).", "r²SCAN+rVV10 relaxation of a slab in our DFT code (28 atoms): 310 s on 16 vCPUs (Intel Xeon).", "r²SCAN+rVV10 single point of a slab in our DFT code (28 atoms): 230 s on 16 vCPUs (Intel Xeon)."]}